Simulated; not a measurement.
{"formula": "Ca2SiO4", "space_group": "C2/c", "property": "elastic stiffness", "method": {"name": "r²SCAN, from the stresses under strains of about 1% with the atoms relaxed, at 0 K", "program": "dft", "known_error": "In our tests of r²SCAN on semiconductors and insulators without moments, the bulk modulus was typically 6% from the measured one (167 crystals), and the shear modulus 4%, mostly too high (57)."}, "notes": ["The constants are the independent ones, in Voigt's notation, with x along a and y in the plane of a and b.", "The first three moduli are a polycrystal's, as Hill's means of Reuss's and Voigt's bounds, and they give the sound speeds and the Debye temperature. The hydrostatic bulk modulus is a single crystal's, in the limit of zero pressure. The minimum conductivity is Cahill's estimate of what vibrations alone would carry in the same solid fully disordered, at high temperature, and isn't the crystal's.", "An elastically stable crystal can still have unstable vibrations.", "The remaining notes are on the crystal's structure and ground state.", "The gap in r²SCAN is typically 20 to 30% too narrow, by our tests."], "structure": {"cell": {"a": 5.763, "b": 10.987, "c": 6.562, "beta": 114.68}, "sites": [["Ca", "4e", 0, 0.0963, 0.25], ["Ca", "4e", 0, 0.803, 0.25], ["Si", "4e", 0, 0.378, 0.25], ["O", "8f", 0.0436, 0.2844, 0.0727], ["O", "8f", 0.2358, 0.0445, 0.6381]], "relaxed_in": "r²SCAN", "starting_structure": "a calculated one from the Alexandria database"}, "values": {"bulk_modulus_GPa": 76.7, "shear_modulus_GPa": 49.2, "young_modulus_GPa": 122, "poisson_ratio": 0.24, "elastically_stable": true, "elastic_constants_GPa": {"C11": 219, "C12": 64.0, "C13": 46.8, "C22": 107, "C23": 23.0, "C33": 147, "C44": 30.5, "C55": 60.8, "C66": 57.9, "C15": 2.7, "C25": 0.6, "C35": -18.4, "C46": -6.2}, "density_g_per_cm3": 3.03, "hydrostatic_bulk_modulus_GPa": 71.0, "bulk_modulus_bounds_GPa": [71.0, 82.3], "shear_modulus_bounds_GPa": [46.0, 52.5], "universal_anisotropy_index": 0.86, "bulk_over_shear_modulus": 1.56, "young_moduli_along_x_y_z_GPa": [172, 87.6, 131], "linear_compressibilities_along_x_y_z_per_TPa": [1.21, 7.46, 5.43], "longitudinal_sound_speed_km_per_s": 6.85, "transverse_sound_speed_km_per_s": 4.03, "mean_sound_speed_km_per_s": 4.47, "debye_temperature_K": 559, "minimum_lattice_thermal_conductivity_W_per_m_K": 1.5}, "measured": ["Measured on Ca2SiO4 (phase not stated): Young's modulus 140 GPa.", "Measured on Ca2SiO4 (P21/c): bulk modulus 103 GPa (powder).", "Measured on Ca2SiO4 (β, P21/c): density 3.28 g/cm³ (293 K).", "Measured on Ca2SiO4 (β, P21/c): density 3.2 g/cm³.", "Measured on Ca2SiO4 (larnite (β), P21/c): density 3.29 g/cm³."], "ground_state": {"method": "r²SCAN", "program": "dft", "energy_above_hull_meV_per_atom": 52, "magnetic_order": "none"}, "notes_on_the_results": {"notes": ["The remaining notes are on the crystal's structure and ground state.", "The crystal lies 52 meV per atom above another structure of this formula, a measured one (COD 9014595) in space group Pnma."]}, "run_times": {"this_property": ["r²SCAN relaxation in a fixed cell for the elastic constants, 9 runs (14 atoms, 108 k-points): from 5 s (1 step) to 19 s (5 steps) on 16 vCPUs, summing to 94 s."]}}